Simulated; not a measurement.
{"formula": "C6H8CoO4", "space_group": "P2/c", "property": "altermagnetism and spin splitting", "method": {"name": "r²SCAN+rVV10", "program": "dft", "known_error": "Its classing of a given order agreed with a second analysis for all 137 antiferromagnets in our tests, so it is as sure as the calculated order and structure."}, "notes": ["The remaining notes are on the crystal's structure and ground state.", "Without a U, the gap in r²SCAN+rVV10 of a compound with moments on an open d shell can be several times too narrow.", "r²SCAN+rVV10 can choose the wrong magnetic order, or give one to a crystal that really has none."], "structure": {"cell": {"a": 15.863, "b": 4.744, "c": 9.131, "beta": 89.26}, "sites": [["Co", "4g", 0.2442, 0.0373, 0.2944], ["H", "4g", -0.0036, 0.2803, 0.6229], ["H", "4g", 0.0646, 0.2648, 0.4713], ["H", "4g", 0.0625, 0.2452, 0.1911], ["H", "4g", 0.1323, 0.2802, 0.0453], ["H", "4g", 0.3619, 0.446, 0.4059], ["H", "4g", 0.4228, 0.1429, 0.3844], ["H", "4g", 0.442, 0.4189, 0.1289], ["H", "4g", 0.5011, 0.2708, 0.6179], ["C", "4g", 0.0309, 0.4119, 0.544], ["C", "4g", 0.0942, 0.4041, 0.1229], ["C", "4g", 0.1549, 0.4391, 0.7182], ["C", "4g", 0.3359, 0.1269, 0.5603], ["C", "4g", 0.3979, 0.2887, 0.4674], ["C", "4g", 0.4686, 0.4277, 0.5513], ["O", "4g", 0.1451, 0.1766, 0.7354], ["O", "4g", 0.2154, 0.4337, 0.2791], ["O", "4g", 0.2726, 0.0092, 0.5022], ["O", "4g", 0.3465, 0.1099, 0.697]], "relaxed_in": "r²SCAN+rVV10", "starting_structure": "a measured one from the Crystallography Open Database"}, "values": {"is_altermagnet": false, "largest_spin_moment_within_a_sphere_μB": 2.44, "best_other_order_less_best_altermagnet_meV_per_magnetic_atom": -1.6}, "ground_state": {"method": "r²SCAN+rVV10", "program": "dft", "energy_above_hull_meV_per_atom": 112, "magnetic_order": "antiferromagnetic"}, "notes_on_the_results": {"notes": ["In the calculated order, spins are opposed in all of the Co–Co pairs at 4.58 Å and in all at 4.74 Å. The real crystal's pattern can be another.", "It isn't an altermagnet, since a translation takes one spin's atoms to the other's, which makes the two spins' bands the same at every k-point. Of the orders that were searched, the best altermagnet lies 1.6 meV per Co higher. That compares the best order of each sort on the structure and k-points of the search's rougher runs, and so leaves out what each gains by relaxing."]}}